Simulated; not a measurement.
{"formula": "Mn5C2", "space_group": "C2/c", "property": "optical response and colour of a metal", "method": {"name": "r²SCAN", "program": "dft", "known_error": "In our tests on 21 metals, its reflectance near 633 nm missed the measured one by 4 percentage points in the median, but by 19 to 28 in copper, TiN and AuAl₂, and in an earlier test by 38 in VN."}, "notes": ["The spectrum is that of independent particles, without local fields or spin–orbit coupling. The free electrons' damping isn't calculated, but taken as 0.1 eV. The transitions between bands are smeared by 0.1 eV, and their lifetimes, which would smooth peaks and dips, are left out.", "A reflectance is a flat surface's at normal incidence, and the colour is that of its mirror reflection in daylight. They and ε are means over polarisations. The film is free-standing and has that mean ε, and the sunlight is AM1.5G. The sphere is far smaller than the wavelength, and a value for a range is a mean over photon energy.", "These are the figures of the magnetic order that is given, and can change much with that order. The plasma energy and colour can be far off if the moments are false.", "The lowest plasmon is taken as the first energy at which ε₁ rises through zero with an ε₂ under 2, or under 5 if that zero is sharp. The strongest peak of energy loss can lie far higher. Over 8 eV ε₁ often grazes zero, so the plasmon can be many eV wide, and another zero could have counted. Its energy hasn't been tested against measurement.", "The remaining notes are on the crystal's structure and ground state.", "r²SCAN can give a metal moments that are too large, or that the real one lacks, and can choose the wrong order.", "r²SCAN's large moments on Mn made several metals' volumes over 5% too large in our tests."], "caution": "The crystal's structure or ground state is in some doubt; see the notes after the results.", "values": {"unscreened_plasma_energy_of_free_electrons_eV": 2.04, "least_unscreened_plasma_energy_over_polarisations_eV": 1.68, "polarisation_of_plasmon_and_onset": "in the direction in which the crystal conducts best", "lowest_plasmon_eV": 22.09, "interband_onset_eV": null, "reflectance_percent": {"450 nm": 48, "550 nm": 52, "633 nm": 53, "650 nm": 54}, "permittivity_at_633_nm": {"ε1": 2.8, "ε2": 22}, "interband_ε2": {"0.5 eV": 50, "0.75 eV": 45, "1 eV": 39, "1.25 eV": 34, "1.5 eV": 29, "2 eV": 22, "3 eV": 15, "5 eV": 9.3}, "colour_CIELAB": {"L*": 77, "a*": 0, "b*": 4, "C*": 4}, "sunlight_absorbed_by_an_opaque_piece_percent": 45, "daylight_through_a_10_nm_film_percent": 22, "width_of_hyperbolic_range_eV": 0.0, "absorption_of_a_small_sphere_in_water_um2_per_um3": {"400 to 700 nm": 14, "700 to 1350 nm": 4.3}, "mean_interband_ε2_from_800_to_2500_nm": 39}, "structure": {"cell": {"a": 11.878, "b": 4.714, "c": 5.213, "beta": 97.23}, "sites": [["Mn", "4e", 0, 0.0834, 0.25], ["Mn", "8f", 0.1017, 0.4117, 0.9188], ["Mn", "8f", 0.2082, 0.0835, 0.3123], ["C", "8f", 0.104, 0.186, 0.5817]], "relaxed_in": "r²SCAN", "starting_structure": "a measured one from the Crystallography Open Database"}, "ground_state": {"method": "r²SCAN", "program": "dft", "energy_above_hull_meV_per_atom": 78, "magnetic_order": "ferrimagnetic"}, "notes_on_the_results": {"notes": ["The free electrons' plasma energy is 2.04 eV (2.3 at 11° from c, 2.1 along b and 1.7 at 18° from a). The plasmon is given for light polarised in the direction in which the crystal conducts best. That polarisation's ε₁ first rises through zero at 0.28 eV, but with an ε₂ of 89 that is too damped to count as a plasmon. The lowest zero that is sharp, or has little loss, is the plasmon at 22.09 eV.", "For light polarised in the direction in which the crystal conducts best, the ε₂ of the transitions between bands is already over 1 at 0.3 eV, the lowest energy that is looked at, so no onset is given. A clear window, in which it stays under 1 just above the plasmon, is looked for only where the plasmon lies under 5 eV.", "At 633 nm, depending on the polarisation, the reflectance runs from 52 to 57%, a contrast of 5 points.", "The absorption of a small sphere of it in water has no strong, clear peak between 0.5 and 5 eV, but rises to 52 μm² per μm³ by 5 eV. The sphere's plasmon needs ε₁ near −3.5 and a small ε₂.", "From 3.52 eV to 5.11 eV, ε₁ is negative for one polarisation and positive for another, and that is the widest of several such stretches. But to count as hyperbolic it has to be larger in size than ε₂ in both, and no such range is 0.05 eV wide. Within that stretch it comes nearest at 4.00 eV, where ε is −1.5 + 14i nearly perpendicular to the ab plane and 1.0 + 11i along b.", "The remaining notes are on the crystal's structure and ground state.", "Its volume ends 7% larger than in the measured structure from which it began, which is beyond the usual error."]}, "run_times": {"this_property": ["r²SCAN single point with independent-particle optics (14 atoms, 720 k-points, 99 empty bands, spin-polarised): 56 min on 16 vCPUs (AMD EPYC)."]}}